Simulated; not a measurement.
{"formula": "Ce5C6Br3", "space_group": "C2/m", "property": "Bader charges", "method": {"name": "r²SCAN, with Bader's analysis of the density", "program": "our DFT code", "known_error": "In our tests on over 100 crystals, our DFT code's and VASP's mean charges of an element differed by 0.01 e in the median, and by about 0.3 e at most, in perchlorates, where our DFT code's match a calculation with all the electrons."}, "notes": ["Sites are numbered by element in the order of the structure's list, and are given only where an element's atoms differ by 0.05 e or more.", "A Bader charge is not an oxidation state: in a salt it's usually smaller, and in an alloy it also counts how the atoms share the space.", "Our own script averages the atoms' charges, and gives any maximum of the density on a bond between two like atoms of a non-metal or metalloid to those atoms.", "Electrons between the atoms, as in an electride, count as an atom's unless the density has a maximum there.", "The remaining notes are on the crystal's structure and ground state.", "r²SCAN leaves the 4f electron of trivalent Ce at the Fermi level, which can make an insulator a metal. A partly filled 4f shell has several states in r²SCAN, and a calculation can end in one that is up to 0.1 eV per atom above the lowest.", "r²SCAN can give a metal moments that are too large, or that the real one lacks, and can choose the wrong order."], "caution": "The crystal's structure or ground state is in some doubt; see the notes after the results.", "values": {"mean_charges_e": {"Ce": 1.73, "C": -1.07, "Br": -0.75}, "charges_of_unlike_sites_e": {"Ce1": 1.69, "Ce2": 1.7, "Ce3": 1.74, "Ce4": 1.78, "Ce5": 1.76, "C1": -1.02, "C2": -1.04, "C3": -1.01, "C4": -1.01, "C5": -1.16, "C6": -1.19, "Br1": -0.71, "Br2": -0.75, "Br3": -0.78}, "mean_basin_volumes_Å3": {"Ce": 20.3, "C": 14.5, "Br": 36.8}}, "structure": {"cell": {"a": 22.606, "b": 3.906, "c": 16.472, "beta": 124.15}, "sites": [["Ce", "4i", 0.0001, 0, 0.3966], ["Ce", "4i", 0.0022, 0, 0.8985], ["Ce", "4i", 0.33, 0, 0.6191], ["Ce", "4i", 0.3344, 0, 0.4004], ["Ce", "4i", 0.3384, 0, 0.8518], ["C", "4i", 0.1281, 0, 0.2308], ["C", "4i", 0.1297, 0, 0.4673], ["C", "4i", 0.1983, 0, 0.2858], ["C", "4i", 0.2002, 0, 0.5169], ["C", "4i", 0.4644, 0, 0.4803], ["C", "4i", 0.4641, 0, 0.9649], ["Br", "4i", 0.1691, 0, 0.0137], ["Br", "4i", 0.1695, 0, 0.7489], ["Br", "4i", 0.4847, 0, 0.2383]], "relaxed_in": "r²SCAN", "starting_structure": "a calculated one from the Materials Project"}, "ground_state": {"method": "r²SCAN", "program": "our DFT code", "energy_above_hull_meV_per_atom": 25, "magnetic_order": "antiferromagnetic", "kind_of_order_is_decided_in_this_method": false}, "notes_on_the_results": {"notes": ["The remaining notes are on the crystal's structure and ground state.", "One structure of this formula that might lie lower, Ce₅C₆Br₃ (from the Materials Project, a second form in space group C2/m, with 28 atoms in its primitive cell), went uncalculated, so the energy above the hull may be too low.", "The magnetic order is undecided, since the lowest states are too close to rank with confidence.", "In its magnetic order, a distortion shifts atoms by up to 0.03 Å, which is averaged out in the structure that is given."]}, "run_times": {"this_property": ["Our DFT code, r²SCAN single point with Bader charges, with its SCF unconverged (56 atoms, 120 k-points, spin-polarised): 24 min on 32 vCPUs (AMD EPYC).", "Our DFT code, r²SCAN single point with Bader charges (56 atoms, 120 k-points, spin-polarised): 2.8 h on 32 vCPUs (Intel Xeon).", "Together these used 103 vCPU-hours."]}}